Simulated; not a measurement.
{"formula": "CuH10As4O16", "space_group": "P-1", "property": "band gap", "method": {"name": "HSE06, without phonons or spin–orbit coupling", "program": "dft", "known_error": "In our tests on nine magnetic oxides of copper, HSE06's gap was always wider than the measured one, by 1.4 eV on average."}, "notes": ["Whether the gap is direct is judged in the zone of the magnetic cell, which is twice as large as the crystal's primitive cell and folds its bands.", "Excitations within a partly filled d shell can absorb light far below this gap.", "The remaining notes are on the crystal's structure and ground state.", "r²SCAN+rVV10 can choose the wrong magnetic order, or give one to a crystal that really has none."], "structure": {"cell": {"a": 5.355, "b": 7.514, "c": 8.103, "alpha": 106.16, "beta": 97.82, "gamma": 93.76}, "sites": [["Cu", "1a", 0, 0, 0], ["H", "2i", 0.0216, 0.4097, 0.2162], ["H", "2i", 0.0961, 0.1098, 0.4272], ["H", "2i", 0.3322, 0.2881, 0.9266], ["H", "2i", 0.4141, 0.9609, 0.3041], ["H", "2i", 0.4347, 0.4598, 0.3446], ["As", "2i", 0.0397, 0.2828, 0.6986], ["As", "2i", 0.4162, 0.8094, 0.7913], ["O", "2i", 0.105, 0.2446, 0.4916], ["O", "2i", 0.115, 0.9035, 0.2757], ["O", "2i", 0.1348, 0.5311, 0.2657], ["O", "2i", 0.1427, 0.79, 0.8664], ["O", "2i", 0.3147, 0.3634, 0.8424], ["O", "2i", 0.3284, 0.1548, 0.0541], ["O", "2i", 0.4101, 0.9752, 0.6825], ["O", "2i", 0.4106, 0.6006, 0.6367]], "relaxed_in": "r²SCAN+rVV10", "starting_structure": "a calculated one from the Materials Project"}, "values": {"band_gap_eV": 4.6, "gap_type": "indirect", "least_direct_gap_eV": 4.65, "sizes_of_the_largest_moments_within_atomic_spheres_μB": {"Cu": 0.78}}, "ground_state": {"method": "r²SCAN+rVV10", "program": "dft", "energy_above_hull_meV_per_atom": 4, "band_gap_eV": 1.93, "magnetic_order": "antiferromagnetic"}, "run_times": {"this_property": ["HSE06 single point with band energies (62 atoms, 18 k-points, bands at 6 k-points, spin-polarised): 1.8 min on 32 vCPUs (AMD EPYC)."]}}